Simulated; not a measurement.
{"formula": "CoMn3(PO4)4", "space_group": "Pm", "property": "band gap and magnetic moments under pressure", "method": {"name": "r²SCAN+U (U = 2.3 eV on Co and 1.7 eV on Mn), from cells of slightly less and more volume with the shape and atoms relaxed, at 0 K", "program": "dft", "known_error": "In our tests of r²SCAN on nine mostly stiff crystals without moments, the gap's dE/d ln V was on average 1.0 eV from the measured one and its dE/dP 7 meV per GPa, though a soft crystal's error per GPa can be many times that, and those tests say nothing of a magnet's slopes."}, "notes": ["The remaining notes are on the crystal's structure and ground state.", "In our tests on oxides, the gap in r²SCAN with a U missed measured ones by 0.5 eV on average, and was about as often too wide as too narrow.", "r²SCAN+U can choose the wrong magnetic order, or give one to a crystal that really has none."], "caution": "Some of these results are doubtful; see the notes after them.", "values": {"gap_slope_with_pressure_meV_per_GPa": null, "gap_slope_with_log_volume_eV": null, "least_direct_gap_slope_with_log_volume_eV": null, "log_moment_slope_with_log_volume": 0.17, "hydrostatic_bulk_modulus_GPa": 55.5}, "structure": {"cell": {"a": 4.783, "b": 5.9, "c": 9.66, "beta": 90.1}, "sites": [["Co", "1a", 0.0313, 0, -0.003], ["Mn", "1a", 0.3905, 0, 0.4886], ["Mn", "1b", 0.552, 0.5, 0.0551], ["Mn", "1b", 0.8921, 0.5, 0.5596], ["P", "1a", 0.5784, 0, 0.1797], ["P", "1a", 0.8696, 0, 0.6779], ["P", "1b", 0.0849, 0.5, 0.8713], ["P", "1b", 0.37, 0.5, 0.3691], ["O", "1a", 0.1844, 0, 0.6519], ["O", "1a", 0.2645, 0, 0.1542], ["O", "1a", 0.6322, 0, 0.3354], ["O", "1a", 0.8237, 0, 0.8345], ["O", "1b", 0.129, 0.5, 0.7142], ["O", "1b", 0.322, 0.5, 0.2127], ["O", "1b", 0.6852, 0.5, 0.3954], ["O", "1b", 0.7678, 0.5, 0.8953], ["O", "2c", 0.2321, 0.295, 0.9401], ["O", "2c", 0.222, 0.2964, 0.4388], ["O", "2c", 0.73, 0.2029, 0.1091], ["O", "2c", 0.7216, 0.2039, 0.6088]], "relaxed_in": "r²SCAN+U (U = 2.3 eV on Co and 1.7 eV on Mn)", "starting_structure": "a calculated one from the Materials Project"}, "ground_state": {"method": "r²SCAN+U", "program": "dft", "energy_above_hull_meV_per_atom": 27, "band_gap_eV": 0.74, "magnetic_order": "ferrimagnetic", "kind_of_order_is_decided_in_this_method": false}, "notes_on_the_results": {"notes": ["With 2% less and more volume (steps of 0.02 in ln V), and the shape and atoms relaxed, in the same magnetic order, the pressure changes by +1.17 and −1.05 GPa, which is a bulk modulus of 55.5 GPa. Each 1% of volume changes a by 0.38%, b by 0.35% and c by 0.28%, and the angles too.", "The r²SCAN+U gap changes by −100 meV when squeezed and by +77 meV when stretched. Those make no single slope. The squeezed side alone gives a dE/d ln V of 4.98 eV and the stretched side 3.87, and neither counts as a result.", "The least direct gap changes by −62 meV when squeezed and by +48 meV when stretched. Those make no single slope. The squeezed side alone gives a dE/d ln V of 3.11 eV and the stretched side 2.41, and neither counts as a result.", "The integral of the spin density's size, which is 0.67 μB per atom, changes by −0.34% when squeezed and by +0.35% when stretched, so d ln m/d ln V is 0.17."]}, "run_times": {"this_property": ["r²SCAN+U relaxation in a fixed cell, 9 runs (24 atoms, 144 k-points, spin-polarised): from 61 s (2 steps) to 2.8 min (7 steps) on 16 vCPUs (AMD EPYC), summing to 19 min.", "r²SCAN+U single point with band energies, 3 runs (24 atoms, 144 k-points, spin-polarised): from 43 s (bands at 44 k-points) to 50 s (bands at 64 k-points) on 16 vCPUs (AMD EPYC), summing to 2.3 min.", "Together these used 5.6 vCPU-hours."]}}